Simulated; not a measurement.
{"formula": "LiV(SO4)2", "space_group": "P1", "property": "Bader charges", "method": {"name": "r²SCAN+U (U = 1 eV on V), with Bader's analysis of the density", "program": "our DFT code", "known_error": "In our tests on over 100 crystals, our DFT code's and VASP's mean charges of an element differed by 0.01 e in the median, and by about 0.3 e at most, in perchlorates, where our DFT code's match a calculation with all the electrons."}, "notes": ["Sites are numbered by element in the order of the structure's list, and are given only where an element's atoms differ by 0.05 e or more.", "A Bader charge is not an oxidation state: in a salt it's usually smaller, and in an alloy it also counts how the atoms share the space.", "Our own script averages the atoms' charges, and gives any maximum of the density on a bond between two like atoms of a non-metal or metalloid to those atoms.", "The remaining notes are on the crystal's structure and ground state.", "In our tests on oxides, the gap in r²SCAN with a U missed measured ones by 0.5 eV on average, and was about as often too wide as too narrow.", "r²SCAN+U can choose the wrong magnetic order, or give one to a crystal that really has none."], "values": {"mean_charges_e": {"Li": 0.92, "V": 2.09, "S": 4.13, "O": -1.41}, "charges_of_unlike_sites_e": {"O1": -1.45, "O2": -1.42, "O3": -1.45, "O4": -1.41, "O5": -1.38, "O6": -1.38, "O7": -1.38, "O8": -1.43, "O9": -1.45, "O10": -1.42, "O11": -1.36, "O12": -1.39, "O13": -1.38, "O14": -1.42, "O15": -1.37, "O16": -1.42, "O17": -1.41, "O18": -1.39, "O19": -1.4, "O20": -1.41, "O21": -1.39, "O22": -1.42, "O23": -1.43, "O24": -1.44}, "mean_basin_volumes_Å3": {"Li": 3.2, "V": 8.0, "S": 3.4, "O": 15.5}}, "structure": {"cell": {"a": 8.29, "b": 8.285, "c": 8.891, "alpha": 90.56, "beta": 117.31, "gamma": 119.81}, "sites": [["Li", "1a", 0, 0, 0], ["Li", "1a", 0.1496, 0.7597, 0.1035], ["Li", "1a", 0.3795, 0.375, 0.1064], ["V", "1a", 0.0531, 0.5134, 0.5378], ["V", "1a", 0.6342, 0.3069, 0.9129], ["V", "1a", 0.6303, 0.8104, 0.4118], ["S", "1a", 0.1248, 0.4153, 0.2145], ["S", "1a", 0.137, 0.2038, 0.7246], ["S", "1a", 0.5426, 0.9052, 0.7125], ["S", "1a", 0.5629, 0.1262, 0.2201], ["S", "1a", 0.8261, 0.6877, 0.2176], ["S", "1a", 0.8416, 0.6194, 0.7236], ["O", "1a", 0.0167, 0.8, 0.8727], ["O", "1a", 0.0479, 0.2153, 0.1561], ["O", "1a", 0.1155, 0.2075, 0.8783], ["O", "1a", 0.1587, 0.4705, 0.3887], ["O", "1a", 0.1984, 0.3928, 0.6878], ["O", "1a", 0.3089, 0.1703, 0.758], ["O", "1a", 0.3231, 0.7795, 0.6885], ["O", "1a", 0.3434, 0.5473, 0.2314], ["O", "1a", 0.3955, 0.1624, 0.1829], ["O", "1a", 0.4772, 0.9205, 0.2244], ["O", "1a", 0.5114, 0.8682, 0.5315], ["O", "1a", 0.6171, 0.1488, 0.0807], ["O", "1a", 0.6233, 0.1129, 0.7677], ["O", "1a", 0.6383, 0.4966, 0.0707], ["O", "1a", 0.6802, 0.4833, 0.7686], ["O", "1a", 0.6919, 0.8621, 0.836], ["O", "1a", 0.7165, 0.6516, 0.5595], ["O", "1a", 0.7221, 0.7769, 0.2457], ["O", "1a", 0.7648, 0.2549, 0.3952], ["O", "1a", 0.9309, 0.0456, 0.5653], ["O", "1a", 0.9386, 0.5247, 0.6912], ["O", "1a", 0.9318, 0.6427, 0.3794], ["O", "1a", 0.9771, 0.4668, 0.082], ["O", "1a", 0.9811, 0.8135, 0.1696]], "relaxed_in": "r²SCAN+U (U = 1 eV on V)", "starting_structure": "a calculated one from the Materials Project"}, "ground_state": {"method": "r²SCAN+U", "program": "our DFT code", "energy_above_hull_meV_per_atom": 16, "magnetic_order": "ferromagnetic"}, "notes_on_the_results": {"notes": ["The basins leave out 5% of the cell, where the density is under 0.001 electrons per bohr³."]}, "run_times": {"this_property": ["Our DFT code, r²SCAN+U single point with Bader charges (36 atoms, 120 k-points, spin-polarised): 7.1 min on 16 vCPUs (Intel Xeon)."]}}